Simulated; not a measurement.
{"formula": "CsIn2NpI6", "space_group": "R3", "property": "relaxed structure and formation energy", "method": {"name": "r²SCAN+U (U = 1 eV on Np)", "program": "dft", "known_error": "On 18 oxides and halides of Np and Pu in our tests, each left out of the fit of its elements' energies, it missed measured formation enthalpies by 0.04 eV per atom on average, but, partly against estimated enthalpies, it put some halides 0.05 to 0.27 too low."}, "notes": ["A learned potential took the relaxation's first steps, and DFT finished it. No distortion of lower symmetry was looked for, except any that an order of spins or orbitals brings, so the crystal may be unstable against one.", "The values with spin–orbit coupling rest on a further run, with no atom moved and the spins started along c. All the others leave it out.", "The hull is built from a list of measured and predicted phases of these elements, in the same method. Most of those were relaxed by a learned potential and then loosely by DFT, which in a few left the potential's cell as it was.", "The energies of the metals with a U, and of O₂, F₂ and Cl₂, each have a shift that is fitted to measured formation enthalpies.", "In our tests on halides, partly against estimated enthalpies, the method favoured trivalent Np too much, by up to 0.25 eV per atom, which bears on the energy above the hull.", "A label such as In1 counts that element's sites, in the structure's order.", "The formation energy is relative to bcc Cs, tetragonal In, Np's fitted energy and solid I₂.", "Our list of phases has no other structure of this formula, so none was compared.", "The moments on neptunium are the spins alone, without the orbital moment, which opposes the spin and is usually as large or larger. The real moments on neptunium, and their order, may be quite different, or they may vanish.", "Neptunium has no stable isotope, so this crystal is radioactive.", "The formation energy isn't corrected for spin–orbit coupling.", "In our tests on NpO₂ and PuO₂, the gap in r²SCAN+U was 0.9 to 1.4 eV too narrow (against the measured gaps in McCleskey et al., J. Appl. Phys. 113, 013515, 2013).", "r²SCAN+U can choose the wrong magnetic order, or give one to a crystal that really has none."], "caution": "Some of these results are doubtful; see the notes after them.", "structure": {"cell": {"a": 8.704, "c": 23.359}, "sites": [["Cs", "3a", 0, 0, 0], ["In", "3a", 0, 0, 0.1934], ["In", "3a", 0, 0, 0.7097], ["Np", "3a", 0, 0, 0.5187], ["I", "9b", 0.0415, 0.3615, 0.1113], ["I", "9b", 0.0863, 0.725, 0.2722]], "relaxed_in": "r²SCAN+U (U = 1 eV on Np)", "before_relaxation": {"source": "a calculated one from the Alexandria database", "space_group": "R3", "cell": {"a": 8.717, "c": 23.601}, "sites": [["Cs", "3a", 0, 0, 0], ["In", "3a", 0, 0, 0.1932], ["In", "3a", 0, 0, 0.7083], ["Np", "3a", 0, 0, 0.5176], ["I", "9b", 0.042, 0.3628, 0.1117], ["I", "9b", 0.0847, 0.7184, 0.2697]]}}, "values": {"formation_energy_eV_per_atom": -1.134, "energy_above_hull_meV_per_atom": 40, "band_gap_eV": 2.1, "gap_is_direct": false, "least_direct_gap_eV": 2.12, "density_g_per_cm3": 4.42, "volume_Å3_per_atom": 51.09, "magnetic_order": "ferromagnetic", "kind_of_order_is_decided_in_this_method": false, "net_moment_μB_per_formula_unit": 4.0, "band_gap_with_spin_orbit_eV": 2.21, "dimensions_of_bonding": 3, "is_polar": true, "nearest_neighbours_Å": {"Np–I": 3.12, "In–I": 3.39, "Cs–I": 3.81}, "neighbours": {"Cs": "6 I (3 at 3.81 and 3 at 3.96 Å) [CsI₆ octahedron, angles 81 to 107°]", "In1": "6 I (3 at 3.39 and 3 at 3.55 Å) [InI₆ octahedron, angles 76 to 99°]", "In2": "6 I (3 at 3.45 and 3 at 3.53 Å) [InI₆ octahedron, angles 76 to 101°]", "Np": "6 I (3 at 3.12 and 3 at 3.18 Å) [NpI₆ octahedron, angles 84 to 99°]", "I1": "1 Np at 3.12 Å, 2 In at 3.53 and 3.55 Å and 1 Cs at 3.96 Å", "I2": "1 Np at 3.18 Å, 2 In at 3.39 and 3.45 Å and 1 Cs at 3.81 Å"}, "lowest_mixture_of_other_formulas": [{"formula": "Cs2NpI5", "space_group": "Pnma", "share_of_atoms": 0.4, "formation_energy_eV_per_atom": -1.659, "structure_is_by_analogy": true}, {"formula": "In2NpI5", "space_group": "Pnma", "share_of_atoms": 0.4, "formation_energy_eV_per_atom": -1.003, "structure_is_from": "Alexandria"}, {"formula": "InI", "space_group": "Cmcm", "share_of_atoms": 0.2, "formation_energy_eV_per_atom": -0.543, "structure_is_from": "the Materials Project"}], "energy_above_that_mixture_meV_per_atom": 40}, "notes_on_the_results": {"notes": ["Through its 6 I, In1 shares edges with 3 Np, and corners with 6 In (In–I–In 120 to 150°). Through its 6 I, In2 shares a face with 1 Np, and corners with 6 In (In–I–In 120 to 150°) and 3 Np. Through its 6 I, Np shares a face with 1 In, edges with 3 In, and corners with 3 In. That count leaves out Cs.", "The magnetic order is undecided, since the lowest states are too close to rank with confidence. The spins lie 8.7 Å or more apart and hardly couple, so they would be paramagnetic at all but the lowest temperatures.", "Occupations of the f shells' natural orbitals, out of 1 for each spin, with U = 1 eV on Np: Np, majority 1.00 × 4, 0.04 × 2, 0.01 and minority 0.03 × 2, 0.02, 0.01 × 3, 0.00. These 5f orbitals are found without spin–orbit coupling, which would mix them, so the real states are combinations of them.", "The electrons with a U may settle in several states, and this is the lowest that a search found in this cell.", "The band gap is indirect, from Γ to the zone-boundary point k = (0.5, 0, 0.5). Both edges of the gap belong to the majority spin. The least direct gap within one spin lies at Γ. Here k is in the reciprocal axes of the conventional cell."]}, "run_times": {"relaxation_and_ground_state": ["The learned potential PET-OMat, first guess at the structure, which DFT may not use (10 atoms): 15 s on 4 vCPUs (Intel Xeon).", "r²SCAN+U single point, 6 runs (10 atoms, spin-polarised): from 29 s (25 k-points, light settings) to 2.9 min (25 k-points) on 4 vCPUs (Intel Xeon), summing to 7.9 min.", "r²SCAN+U single point, 3 runs (20 atoms, 16 k-points, spin-polarised, light settings): 11 to 73 s each on 16 vCPUs, summing to 2.3 min.", "r²SCAN+U search for the lowest filling of the orbitals, 2 runs (10 atoms, 9 k-points, spin-polarised, light settings): 64 to 73 s each on 4 vCPUs (Intel Xeon).", "r²SCAN+U relaxation, 4 runs (spin-polarised): from 2.3 min (10 atoms, 98 k-points, 2 steps) to 5.7 min (10 atoms, 25 k-points, 10 steps) on 16 vCPUs, summing to 17 min.", "r²SCAN+U single point with band energies, 2 runs (10 atoms, 128 k-points, spin-polarised): 43 s (bands at 36 k-points) and 2.1 min (bands at 25 k-points) on 16 vCPUs.", "r²SCAN+U single point with band energies (10 atoms, 16 k-points, bands at 11 k-points, spin-polarised): 3.1 min on 4 vCPUs (Intel Xeon).", "r²SCAN+U+SOC single point with band energies, 2 runs (10 atoms, 16 k-points): 2.1 min (bands at 11 k-points) and 15 min (with a search for the band edges over many further k-points) on 16 vCPUs (Intel Xeon).", "Together these used 11 vCPU-hours."]}}